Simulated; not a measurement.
{"material": "amorphous SiO₂/largely crystalline HfO₂ with an oxide layer of 75% Pa and 25% Eu", "family": "dipole layers between amorphous silica and largely crystalline hafnia", "design": {"dopant": "Pa", "codopant": "Eu", "share": 25}, "added_cations_1e14_per_cm2": {"Eu": 1.81, "Pa": 5.44}, "method": "Learned potentials made this structure. NEP89 quenched the two films, and PET-MAD relaxed them, and then, with every mass set to 25 u, melted the middle of the stack at 5000 K, held it at 3200 K for 4.5 ps, cooled it to 1400 K in 9 ps and then to 100 K, and relaxed it. r²SCAN in VASP at 420 eV (PAW, Γ point, dipole correction) then relaxed it for up to 12 steps, towards 0.12 eV/Å. Atoms tagged 0 stayed where the potentials put them, and those tagged 2 moved as one body. A threshold shift is the vacuum step of a blank, which is the same stack with a layer of HfO₂, less this stack's. The learned potential is poor for open 4f shells, so it melted Y in place of Eu, and only the DFT relaxation tells the two apart. There Eu is trivalent, with its 4f electrons held in the core, so their levels are left out of the gap. Our DFT code has no PAW file of Eu, Gd or Yb with 4f in the core, so VASP calculated these cells. The undoped ones are our DFT code's.", "check_against_measurements": "This method missed its check: for six elements, differences between mean shifts were 0.32 V off, where 0.25 was allowed and predicting no change gives 0.44. That supports a large change's direction, and not its size. The other quantities are unchecked. No measured shift was compared for Eu. No measured shift was compared for Pa.", "limits": "There is no silicon channel, gate metal or fixed charge, and the layer was put at the interface by hand. The potentials have no explicit long-range electrostatics. PET-MAD's energies favour large dipoles more than r²SCAN's do, so it probably exaggerates differences between layers. The slab's free faces can set its gap. The melt's height is fixed by an assumed volume for each oxide, which the added thickness mostly repeats.", "note": "This is one small glass. Its step scatters from glass to glass by 0.6 to 1.2 V, depending on the layer, so only the mean of many is a prediction. A state's shares are of its weight inside VASP's PAW spheres, and another division would give other shares.", "zero_of_the_shifts": "The blank only adds HfO₂ to HfO₂, which should shift nothing, yet its vacuum step lies 0.26 ± 0.05 V from that of the stack with no layer, for an unknown cause. So the zero of these shifts is unsure by about that much, and those from the blank were mostly more negative than the measured ones.", "threshold_shift_of_all_cells_V": {"mean": -0.34, "standard_error": 0.055, "cells": 128, "mean_from_the_stack_with_no_layer": -0.075}, "r2SCAN": {"vacuum_step_hafnia_less_silica_eV": -1.147, "slab_gap_eV": 2.703, "highest_filled_state_shares": {"O": 0.9, "Si": 0.0, "Hf": 0.09, "Pa": 0.01, "Eu": 0.0}, "lowest_empty_state_shares": {"O": 0.01, "Si": 0.0, "Hf": 0.0, "Pa": 0.99, "Eu": 0.0}, "threshold_shift_V": -0.748, "largest_force_left_eV_per_angstrom": 0.304, "dopants": {"Eu": {"effective_coordination_number": 5.65, "oxygen_bond_angstrom": 2.354, "share_of_its_oxygens_on_Si": 0.54, "share_of_its_oxygens_on_Hf": 0.31}, "Pa": {"effective_coordination_number": 4.74, "oxygen_bond_angstrom": 2.154, "share_of_its_oxygens_on_Si": 0.31, "share_of_its_oxygens_on_Hf": 0.46}}, "Si_O_Si_bridges": 42, "oxygens_on_one_Si": 12, "O_O_bonds": 0}, "structure_from_the_learned_potentials": {"cell_angstrom": [10.5, 10.5, 30.0], "elements": "O O O O Si Si O Si Si Si Si O O Si O O O O Si O O O Si O O O Si Si O Si Si Si Si O O O O Si O O O Si O Si O O O O Si O O O O O O Si Si O Si O O O O O Si O O O O Si O O Hf O O O O O O O O O O O O O O Hf O Hf O Hf O O Hf O O O O O Hf Hf O Hf O O O O O Hf O Hf Hf Hf O Hf O Hf O Hf O O O O O O Hf Hf Hf O Hf O O O Hf Hf Hf O O O O Hf Hf O O Pa Eu O Pa O O O O Eu O O Pa O O Pa O O O Pa O O O Pa O O", "tags": "11100110101111110100100100100100010101110111101110000011010011101010010111211112112221122211221212112121222222211222121212121112221211212112111211111111111111111111111111", "positions_angstrom": [[1.984, 9.625, 14.464], [1.655, 4.717, 13.744], [3.211, 2.589, 13.214], [1.158, 9.436, 7.448], [10.282, 9.322, 8.255], [9.831, 2.546, 14.059], [1.352, 7.288, 13.38], [3.871, 9.848, 6.763], [1.246, 10.144, 15.899], [7.702, 5.45, 6.714], [4.168, 0.085, 9.623], [8.069, 7.853, 15.621], [1.712, 3.884, 11.26], [0.246, 7.09, 12.223], [8.21, 10.11, 13.521], [0.654, 2.322, 13.175], [6.388, 6.367, 6.515], [9.544, 0.821, 11.32], [8.786, 3.986, 9.107], [4.925, 8.612, 6.593], [10.249, 4.537, 9.519], [4.45, 1.598, 9.084], [5.206, 7.167, 7.276], [8.025, 9.259, 10.719], [5.641, 7.363, 8.841], [8.546, 9.056, 5.675], [5.206, 7.797, 12.642], [4.771, 2.083, 7.571], [7.656, 3.997, 5.98], [1.2, 4.965, 10.139], [1.164, 9.407, 5.837], [3.706, 4.853, 8.171], [9.131, 0.048, 6.078], [4.805, 4.982, 9.404], [3.899, 6.18, 7.235], [7.023, 5.902, 10.702], [9.299, 10.493, 7.707], [8.349, 1.912, 11.482], [3.451, 0.085, 11.046], [0.866, 0.83, 18.752], [9.624, 7.906, 7.794], [9.55, 9.688, 11.068], [3.775, 8.286, 13.256], [6.642, 10.02, 11.045], [0.316, 6.222, 15.839], [0.422, 7.996, 5.428], [4.89, 9.946, 15.116], [8.23, 3.261, 10.504], [5.583, 6.273, 10.041], [3.931, 3.467, 7.339], [6.352, 2.299, 7.439], [4.395, 0.877, 6.528], [0.125, 0.099, 5.371], [2.744, 9.601, 5.578], [10.169, 8.61, 12.091], [2.488, 8.023, 14.25], [9.46, 7.758, 6.158], [0.957, 6.405, 10.901], [7.792, 2.586, 6.785], [8.871, 6.288, 5.938], [5.854, 4.139, 12.642], [5.673, 9.948, 9.779], [9.484, 6.116, 12.633], [8.246, 1.367, 5.795], [0.968, 4.872, 15.224], [8.867, 2.793, 7.996], [1.23, 1.268, 15.992], [2.251, 5.004, 8.87], [7.91, 5.144, 8.32], [1.87, 3.386, 12.816], [3.472, 9.816, 8.35], [0.029, 9.484, 9.805], [4.118, 4.133, 20.502], [5.77, 6.368, 17.425], [1.391, 9.55, 24.626], [8.31, 5.769, 17.07], [6.091, 7.494, 19.771], [9.209, 1.605, 15.198], [4.855, 5.031, 15.435], [6.634, 6.052, 24.629], [2.968, 9.536, 20.86], [0.11, 3.481, 17.684], [1.706, 7.8, 22.81], [9.449, 9.555, 24.577], [9.445, 6.059, 24.584], [6.06, 0.846, 19.066], [5.533, 1.571, 13.653], [5.486, 0.802, 24.198], [4.236, 4.309, 22.616], [8.078, 6.055, 23.107], [6.694, 1.269, 16.028], [4.25, 7.851, 20.502], [4.236, 0.802, 22.611], [6.961, 4.304, 22.813], [6.745, 6.254, 15.72], [6.96, 0.803, 22.813], [3.315, 7.889, 18.747], [4.192, 6.062, 24.574], [8.307, 6.142, 20.9], [10.114, 3.894, 14.98], [5.49, 4.304, 24.201], [4.416, 0.849, 20.536], [6.96, 7.804, 22.816], [7.232, 5.985, 18.953], [1.709, 0.802, 22.809], [9.488, 0.804, 22.623], [9.448, 2.553, 24.578], [6.635, 9.554, 24.629], [1.706, 4.306, 22.804], [2.824, 9.551, 23.093], [4.193, 9.555, 24.566], [9.894, 1.03, 20.316], [1.835, 9.466, 19.03], [0.243, 0.802, 24.204], [9.487, 4.306, 22.624], [5.485, 7.803, 24.202], [6.783, 3.31, 17.509], [0.244, 4.302, 24.205], [0.355, 2.749, 20.472], [0.241, 7.801, 24.208], [0.328, 9.58, 20.501], [1.39, 6.048, 24.627], [8.327, 9.617, 20.822], [1.39, 2.556, 24.62], [5.924, 4.629, 19.701], [3.032, 2.467, 20.982], [6.97, 2.705, 19.558], [2.826, 6.053, 23.096], [8.076, 9.554, 23.105], [4.193, 2.554, 24.565], [9.864, 4.444, 20.621], [6.634, 2.553, 24.625], [3.192, 4.055, 18.65], [5.488, 2.524, 20.877], [8.078, 2.553, 23.104], [9.809, 7.794, 20.387], [2.825, 2.555, 23.091], [8.318, 2.463, 21.034], [8.665, 1.534, 18.658], [9.488, 7.8, 22.623], [0.385, 6.1, 20.444], [9.71, 7.476, 16.913], [6.94, 9.345, 19.428], [4.235, 7.802, 22.613], [3.95, 2.092, 16.307], [7.837, 10.103, 15.334], [3.532, 6.038, 17.193], [6.215, 6.938, 13.608], [7.575, 5.103, 12.594], [2.306, 9.673, 17.015], [8.5, 4.257, 19.136], [5.452, 9.597, 20.756], [10.272, 9.382, 16.045], [3.827, 0.283, 13.146], [8.618, 2.748, 12.905], [6.629, 9.428, 17.363], [4.894, 0.241, 16.947], [0.453, 8.002, 18.458], [5.833, 9.292, 12.292], [8.719, 3.15, 17.022], [4.812, 6.973, 11.303], [2.108, 4.351, 16.25], [3.433, 6.017, 20.948], [2.013, 2.443, 17.695], [6.966, 1.094, 11.373], [7.396, 4.583, 14.756], [8.463, 7.799, 18.749], [5.146, 3.204, 14.6], [2.939, 7.257, 15.551], [3.454, 0.714, 18.737]]}, "structure_after_r2SCAN": {"cell_angstrom": [10.5, 10.5, 30.0], "elements": "O O O O Si Si O Si Si Si Si O O Si O O O O Si O O O Si O O O Si Si O Si Si Si Si O O O O Si O O O Si O Si O O O O Si O O O O O O Si Si O Si O O O O O Si O O O O Si O O Hf O O O O O O O O O O O O O O Hf O Hf O Hf O O Hf O O O O O Hf Hf O Hf O O O O O Hf O Hf Hf Hf O Hf O Hf O Hf O O O O O O Hf Hf Hf O Hf O O O Hf Hf Hf O O O O Hf Hf O O Pa Eu O Pa O O O O Eu O O Pa O O Pa O O O Pa O O O Pa O O", "tags": "11100110101111110100100100100100010101110111101110000011010011101010010111211112112221122211221212112121222222211222121212121112221211212112111211111111111111111111111111", "positions_angstrom": [[1.906, 9.677, 14.353], [1.48, 4.754, 13.681], [3.185, 2.696, 13.25], [1.158, 9.436, 7.448], [10.282, 9.322, 8.255], [9.744, 2.516, 14.011], [1.32, 7.298, 13.279], [3.871, 9.848, 6.763], [1.065, 10.202, 15.737], [7.702, 5.45, 6.714], [4.156, 0.087, 9.605], [7.801, 8.023, 15.582], [1.696, 3.874, 11.244], [0.194, 7.081, 12.151], [8.17, 10.138, 13.27], [0.603, 2.31, 13.159], [6.388, 6.367, 6.515], [9.509, 0.849, 11.218], [8.786, 3.986, 9.107], [4.925, 8.612, 6.593], [10.252, 4.497, 9.515], [4.45, 1.598, 9.084], [5.206, 7.167, 7.276], [8.002, 9.261, 10.626], [5.641, 7.363, 8.841], [8.546, 9.056, 5.675], [5.141, 7.808, 12.583], [4.771, 2.083, 7.571], [7.656, 3.997, 5.98], [1.194, 4.957, 10.118], [1.164, 9.407, 5.837], [3.706, 4.853, 8.171], [9.131, 0.048, 6.078], [4.808, 4.972, 9.396], [3.899, 6.18, 7.235], [6.984, 5.938, 10.721], [9.299, 10.493, 7.707], [8.304, 1.918, 11.407], [3.423, 0.092, 11.019], [0.544, 0.866, 18.586], [9.624, 7.906, 7.794], [9.513, 9.698, 11.038], [3.736, 8.316, 13.232], [6.628, 10.013, 10.988], [0.083, 6.295, 15.687], [0.422, 7.996, 5.428], [5.063, 9.911, 14.992], [8.169, 3.293, 10.473], [5.551, 6.277, 10.033], [3.931, 3.467, 7.339], [6.352, 2.299, 7.439], [4.395, 0.877, 6.528], [0.125, 0.099, 5.371], [2.744, 9.601, 5.578], [10.102, 8.591, 12.043], [2.401, 8.069, 14.164], [9.46, 7.758, 6.158], [0.922, 6.402, 10.844], [7.792, 2.586, 6.785], [8.871, 6.288, 5.938], [5.834, 4.15, 12.617], [5.645, 9.925, 9.74], [9.445, 6.088, 12.58], [8.246, 1.367, 5.795], [0.754, 4.929, 15.141], [8.867, 2.793, 7.996], [0.993, 1.333, 15.794], [2.251, 5.004, 8.87], [7.91, 5.144, 8.32], [1.799, 3.414, 12.808], [3.472, 9.816, 8.35], [0.029, 9.486, 9.802], [3.851, 4.204, 20.351], [5.593, 6.49, 17.292], [1.096, 9.626, 24.441], [8.128, 5.852, 16.943], [5.823, 7.527, 19.679], [8.918, 1.629, 15.076], [4.704, 5.092, 15.321], [6.338, 6.128, 24.444], [2.678, 9.618, 20.7], [-0.157, 3.471, 17.571], [1.41, 7.876, 22.624], [9.154, 9.631, 24.392], [9.15, 6.135, 24.399], [5.748, 0.919, 18.923], [5.607, 1.602, 13.684], [5.191, 0.878, 24.013], [3.941, 4.385, 22.431], [7.783, 6.131, 22.922], [6.491, 1.258, 16.147], [3.98, 7.935, 20.356], [3.94, 0.878, 22.426], [6.666, 4.38, 22.628], [6.599, 6.351, 15.63], [6.665, 0.879, 22.628], [3.074, 8.024, 18.599], [3.896, 6.138, 24.389], [8.035, 6.196, 20.727], [9.941, 3.899, 14.892], [5.194, 4.38, 24.016], [4.13, 0.937, 20.391], [6.664, 7.88, 22.631], [6.989, 6.062, 18.824], [1.414, 0.878, 22.624], [9.193, 0.88, 22.438], [9.152, 2.629, 24.393], [6.339, 9.63, 24.444], [1.411, 4.382, 22.618], [2.528, 9.627, 22.908], [3.897, 9.631, 24.381], [9.579, 1.075, 20.149], [1.551, 9.544, 18.896], [-0.052, 0.878, 24.019], [9.192, 4.382, 22.439], [5.19, 7.879, 24.017], [6.493, 3.463, 17.3], [-0.051, 4.379, 24.02], [0.048, 2.778, 20.348], [-0.054, 7.877, 24.022], [0.041, 9.631, 20.345], [1.095, 6.124, 24.442], [8.053, 9.735, 20.67], [1.095, 2.632, 24.435], [5.639, 4.701, 19.506], [2.756, 2.548, 20.822], [6.664, 2.779, 19.383], [2.531, 6.13, 22.911], [7.781, 9.63, 22.92], [3.898, 2.63, 24.38], [9.562, 4.47, 20.447], [6.339, 2.629, 24.44], [2.966, 4.039, 18.505], [5.206, 2.609, 20.714], [7.783, 2.629, 22.919], [9.549, 7.837, 20.237], [2.53, 2.631, 22.906], [8.007, 2.554, 20.855], [8.358, 1.648, 18.498], [9.193, 7.876, 22.438], [0.08, 6.129, 20.245], [9.489, 7.599, 16.753], [6.659, 9.37, 19.318], [3.94, 7.878, 22.428], [3.765, 1.994, 16.166], [7.382, 10.257, 14.98], [3.338, 6.071, 17.156], [6.158, 6.942, 13.532], [7.552, 5.081, 12.557], [2.137, 9.828, 16.892], [8.2, 4.308, 18.958], [5.154, 9.67, 20.591], [10.153, 9.384, 15.873], [3.784, 0.344, 13.121], [8.586, 2.766, 12.812], [6.204, 9.41, 17.339], [4.631, 0.208, 16.914], [0.212, 8.071, 18.312], [5.805, 9.288, 12.232], [8.444, 3.246, 16.877], [4.725, 6.977, 11.26], [1.857, 4.37, 16.189], [3.153, 6.091, 20.744], [1.754, 2.464, 17.579], [6.92, 1.104, 11.277], [7.252, 4.583, 14.738], [8.204, 7.891, 18.623], [5.118, 3.261, 14.621], [2.774, 7.337, 15.505], [3.143, 0.846, 18.615]]}, "run_times": ["melt and quench of 2 cells with the learned potential PET-MAD, 64 runs (170 atoms): 2,748 to 5,863 s each on 4 vCPUs (AMD EPYC, Intel Xeon).", "r²SCAN relaxation in VASP, 128 runs (170 atoms): 1,240 to 6,112 s each on 16 vCPUs (AMD EPYC, Intel Xeon).", "HSE06 single point in VASP, 4 runs (170 atoms): 1,778 to 3,280 s each on 16 vCPUs (AMD EPYC)."]}